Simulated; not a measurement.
{"material": "Mo₀.₅W₀.₅Te₂ on WSSe", "family": "stacked monolayers of transition-metal dichalcogenides", "design": {"first": "WSSe", "second": "Mo0.5W0.5Te2"}, "what": "The band offsets of one monolayer on another. The barrier for an electron is the second sheet's conduction edge less the first's, and for a hole the first's valence edge less the second's. Where a sheet's two faces are of different elements, the one named last faces the other sheet. A polar sheet's free structure may be given either way up. No sheet's stability was tested. Structures are Cartesian, in Å.", "method": "Each free sheet is relaxed in r²SCAN+rVV10 within its structure type, after a rough relaxation in PBEsol. Its band edges against the vacuum are HSE06's, with r²SCAN's shift by spin–orbit coupling. A slightly strained common cell, relaxed in r²SCAN+rVV10, adds the dipole that joining makes. It stands for a twisted or incommensurate stack, on which the spacing and binding depend. The sheets' mixing of states and screening of each other are left out, as are excitons, and an alloy is one ordered cell. All is in VASP, without spin polarisation.", "check_against_measurements": {"summary": "Five measured barriers for electrons, all between dichalcogenides of Mo, W or Pt, were missed by 0.07 eV on average, and the difference between two that share a sheet by 0.13 eV, against 0.29 for predicting no change. Three are differences of excitons' energies that neglect their binding, so are probably too small (Baranowski 2017, Catanzaro 2023, Zhao 2024), one is converted from a valence offset (Li 2021, with Goryca 2019's gaps), and the only one from tunnelling spectra was missed by 0.26 eV (Zhang 2025). No polar sheet, no sheet of Zr, Hf or Pd, and no gap or binding energy was checked.", "properties": {"barrier for electrons": {"bar": "missed, with only five measured junctions and four independent changes, where it asks for six of each (their error in a change was 0.13 eV, against 0.29 for predicting none)", "least_change_taken_as_resolved": "0.3 eV"}}, "failed": {"barrier for holes": "an error in a change of 1.12 eV, against a bar of 0.35 and 1.07 for predicting no change, mostly through three doubtful measurements among nine"}}, "warnings": ["The telluride alloy is in its prismatic form. Grown crystals with over about 8% of W are distorted semimetals instead (Rhodes et al., arXiv:1610.02480)."], "caution": "Some of these results are doubtful; see the notes after them.", "first": {"name": "WSSe", "formula": "WSeS", "structure_type": "trigonal prisms, like MoS₂", "edges_against_the_facing_vacuum_eV": {"r2SCAN": {"valence": -5.272, "conduction": -3.432}, "HSE06": {"valence": -5.459, "conduction": -3.272}, "HSE06_with_spin_orbit_shift": {"valence": -5.229, "conduction": -3.325}}, "edges_in_this_cell's_zone": ["K", "K"], "gap_eV": 1.904, "least_direct_gap_eV": 1.904, "vacuum_rise_from_far_to_facing_side_eV": -0.709, "before_relaxing": {"symbols": ["S", "W", "Se"], "cell": [[3.1702, 0.0, 0.0], [-1.5851, 2.745474, 0.0], [0.0, 0.0, 17.387262]], "positions": [[0.0, 1.830316, 7.0], [0.0, 0.0, 8.583144], [0.0, 1.830316, 10.387262]]}, "relaxed": {"symbols": ["S", "W", "Se"], "cell": [[3.237731, 0.0, 0.0], [-1.618866, 2.803957, 0.0], [0.0, 0.0, 17.230382]], "positions": [[-0.0, 1.869305, 7.0], [-0.0, 0.0, 8.529773], [-0.0, 1.869305, 10.230382]]}}, "second": {"name": "Mo0.5W0.5Te2", "formula": "MoWTe4", "structure_type": "trigonal prisms, with the metals ordered in a 2×2 cell", "edges_against_the_facing_vacuum_eV": {"r2SCAN": {"valence": -4.936, "conduction": -3.776}, "HSE06": {"valence": -5.115, "conduction": -3.632}, "HSE06_with_spin_orbit_shift": {"valence": -4.917, "conduction": -3.631}}, "edges_in_this_cell's_zone": ["K", "K"], "gap_eV": 1.286, "least_direct_gap_eV": 1.286, "vacuum_rise_from_far_to_facing_side_eV": 0.0, "before_relaxing": {"symbols": ["Te", "Mo", "Te", "Te", "Mo", "Te", "Te", "W", "Te", "Te", "W", "Te"], "cell": [[7.1788, 0.0, 0.0], [-3.5894, 6.217023, 0.0], [0.0, 0.0, 17.58497]], "positions": [[0.0, 2.072341, 7.0], [0.0, 0.0, 8.792485], [0.0, 2.072341, 10.58497], [-1.7947, 5.180853, 7.0], [-1.7947, 3.108512, 8.792485], [-1.7947, 5.180853, 10.58497], [3.5894, 2.072341, 7.0], [3.5894, 0.0, 8.792485], [3.5894, 2.072341, 10.58497], [1.7947, 5.180853, 7.0], [1.7947, 3.108512, 8.792485], [1.7947, 5.180853, 10.58497]]}, "relaxed": {"symbols": ["Te", "Mo", "Te", "Te", "Mo", "Te", "Te", "W", "Te", "Te", "W", "Te"], "cell": [[7.086138, -5.8e-05, 0.0], [-3.543119, 6.136863, 0.0], [0.0, 0.0, 17.595592]], "positions": [[-0.000896, 2.045103, 7.0], [0.002971, 0.001715, 8.797796], [-0.000896, 2.045103, 10.595592], [-1.772456, 5.113535, 7.0], [-1.768588, 3.070147, 8.797796], [-1.772456, 5.113535, 10.595592], [3.544124, 2.046201, 7.002349], [-0.003405, 6.134897, 8.797796], [3.544124, 2.046201, 10.593243], [1.772564, 5.114632, 7.002349], [1.768154, 3.066465, 8.797796], [1.772564, 5.114632, 10.593243]]}}, "alignment": "type I, with both carriers lowest in Mo₀.₅W₀.₅Te₂", "barriers_from_first_into_second_eV": {"electron": -0.321, "hole": -0.297}, "stack": {"principal_strains": [[0.0021, 0.0021], [-0.0021, -0.0021]], "spacing_A": 3.75, "rigid_binding_meV_per_A2": 17.51, "rise_of_second_sheet_by_the_dipole_eV": -0.015, "before_relaxing": {"symbols": ["S", "W", "Se", "S", "W", "Se", "S", "W", "Se", "S", "W", "Se", "S", "W", "Se", "S", "W", "Se", "S", "W", "Se", "S", "W", "Se", "S", "W", "Se", "S", "W", "Se", "S", "W", "Se", "S", "W", "Se", "S", "W", "Se", "S", "W", "Se", "S", "W", "Se", "S", "W", "Se", "S", "W", "Se", "S", "W", "Se", "S", "W", "Se", "Te", "Mo", "Te", "Te", "Mo", "Te", "Te", "W", "Te", "Te", "W", "Te", "Te", "Mo", "Te", "Te", "Mo", "Te", "Te", "W", "Te", "Te", "W", "Te", "Te", "Mo", "Te", "Te", "Mo", "Te", "Te", "W", "Te", "Te", "W", "Te", "Te", "Mo", "Te", "Te", "Mo", "Te", "Te", "W", "Te", "Te", "W", "Te"], "cell": [[14.14274, 0.0, 0.0], [-7.07137, 12.247857, 0.0], [0.0, 0.0, 24.254974]], "positions": [[9.304434, 1.074374, 7.0], [11.165321, 1.289248, 8.529773], [9.304434, 1.074374, 10.230382], [8.932257, 4.297494, 7.0], [10.793144, 4.512368, 8.529773], [8.932257, 4.297494, 10.230382], [6.327015, 2.363622, 7.0], [8.187902, 2.578496, 8.529773], [6.327015, 2.363622, 10.230382], [3.721773, 0.42975, 7.0], [5.582661, 0.644624, 8.529773], [3.721773, 0.42975, 10.230382], [5.954838, 5.586742, 7.0], [7.815725, 5.801616, 8.529773], [5.954838, 5.586742, 10.230382], [3.349596, 3.65287, 7.0], [5.210483, 3.867744, 8.529773], [3.349596, 3.65287, 10.230382], [0.744354, 1.718998, 7.0], [2.605242, 1.933872, 8.529773], [0.744354, 1.718998, 10.230382], [5.210483, 12.032983, 7.0], [0.0, 0.0, 8.529773], [5.210483, 12.032983, 10.230382], [5.582661, 8.809862, 7.0], [7.443548, 9.024737, 8.529773], [5.582661, 8.809862, 10.230382], [2.977419, 6.87599, 7.0], [4.838306, 7.090865, 8.529773], [2.977419, 6.87599, 10.230382], [0.372177, 4.942118, 7.0], [2.233064, 5.156992, 8.529773], [0.372177, 4.942118, 10.230382], [11.909676, 3.008246, 7.0], [-0.372177, 3.22312, 8.529773], [11.909676, 3.008246, 10.230382], [2.605242, 10.09911, 7.0], [4.466129, 10.313985, 8.529773], [2.605242, 10.09911, 10.230382], [-0.0, 8.165238, 7.0], [1.860887, 8.380113, 8.529773], [-0.0, 8.165238, 10.230382], [-2.605242, 6.231366, 7.0], [-0.744355, 6.446241, 8.529773], [-2.605242, 6.231366, 10.230382], [-0.372177, 11.388359, 7.0], [1.48871, 11.603233, 8.529773], [-0.372177, 11.388359, 10.230382], [-2.977419, 9.454486, 7.0], [-1.116532, 9.669361, 8.529773], [-2.977419, 9.454486, 10.230382], [8.56008, 7.520614, 7.0], [-3.721774, 7.735489, 8.529773], [8.56008, 7.520614, 10.230382], [-5.954838, 10.743734, 7.0], [-4.093951, 10.958609, 8.529773], [-5.954838, 10.743734, 10.230382], [-1.457843, 5.274287, 17.254974], [10.917055, 6.290505, 15.457178], [-1.457843, 5.274287, 13.659382], [2.077843, 5.274287, 17.254974], [0.31, 6.290505, 15.457178], [2.077843, 5.274287, 13.659382], [10.917055, 2.210075, 17.252625], [2.077843, 3.23583, 15.457178], [10.917055, 2.210075, 13.661731], [0.31, 2.210075, 17.252625], [-1.457843, 3.235831, 15.457178], [0.31, 2.210075, 13.661731], [5.613527, 5.274287, 17.254974], [3.845685, 6.290505, 15.457178], [5.613527, 5.274287, 13.659382], [9.149213, 5.274287, 17.254974], [7.38137, 6.290505, 15.457178], [9.149213, 5.274287, 13.659382], [3.845685, 2.210075, 17.252625], [9.149213, 3.23583, 15.457178], [3.845685, 2.210075, 13.661731], [7.38137, 2.210075, 17.252625], [5.613528, 3.235831, 15.457178], [7.38137, 2.210075, 13.661731], [-4.993528, 11.398216, 17.254974], [7.38137, 12.414434, 15.457178], [-4.993528, 11.398216, 13.659382], [-1.457842, 11.398216, 17.254974], [-3.225685, 12.414433, 15.457178], [-1.457842, 11.398216, 13.659382], [7.38137, 8.334003, 17.252625], [-1.457842, 9.359759, 15.457178], [7.38137, 8.334003, 13.661731], [-3.225685, 8.334004, 17.252625], [-4.993528, 9.359759, 15.457178], [-3.225685, 8.334004, 13.661731], [2.077842, 11.398216, 17.254974], [0.31, 12.414434, 15.457178], [2.077842, 11.398216, 13.659382], [5.613528, 11.398216, 17.254974], [3.845685, 12.414433, 15.457178], [5.613528, 11.398216, 13.659382], [0.31, 8.334003, 17.252625], [5.613528, 9.359759, 15.457178], [0.31, 8.334003, 13.661731], [3.845685, 8.334004, 17.252625], [2.077843, 9.359759, 15.457178], [3.845685, 8.334004, 13.661731]]}, "relaxed": {"symbols": ["S", "W", "Se", "S", "W", "Se", "S", "W", "Se", "S", "W", "Se", "S", "W", "Se", "S", "W", "Se", "S", "W", "Se", "S", "W", "Se", "S", "W", "Se", "S", "W", "Se", "S", "W", "Se", "S", "W", "Se", "S", "W", "Se", "S", "W", "Se", "S", "W", "Se", "S", "W", "Se", "S", "W", "Se", "S", "W", "Se", "S", "W", "Se", "Te", "Mo", "Te", "Te", "Mo", "Te", "Te", "W", "Te", "Te", "W", "Te", "Te", "Mo", "Te", "Te", "Mo", "Te", "Te", "W", "Te", "Te", "W", "Te", "Te", "Mo", "Te", "Te", "Mo", "Te", "Te", "W", "Te", "Te", "W", "Te", "Te", "Mo", "Te", "Te", "Mo", "Te", "Te", "W", "Te", "Te", "W", "Te"], "cell": [[14.14274, 0.0, 0.0], [-7.07137, 12.247857, 0.0], [0.0, 0.0, 24.580702]], "positions": [[9.304753, 1.074694, 7.003116], [11.164769, 1.290638, 8.530526], [9.304073, 1.074575, 10.232505], [8.932573, 4.296931, 7.002425], [10.792813, 4.512051, 8.531737], [8.931189, 4.293876, 10.228754], [6.326269, 2.363623, 7.002488], [8.187019, 2.577717, 8.530177], [6.324412, 2.364565, 10.22918], [3.72246, 0.430315, 7.00314], [5.582485, 0.644994, 8.531635], [3.721544, 0.428842, 10.233176], [5.955102, 5.587243, 7.001831], [7.816802, 5.801153, 8.52954], [5.957012, 5.588357, 10.224624], [3.349689, 3.652497, 7.003049], [5.210058, 3.868447, 8.529762], [3.348865, 3.65474, 10.231587], [0.74521, 1.71853, 7.001864], [2.606406, 1.93373, 8.531004], [0.746262, 1.71694, 10.225704], [5.210266, 12.033865, 7.001923], [-0.000302, -0.0005, 8.528415], [5.208453, 12.03585, 10.226426], [5.5828, 8.809155, 7.003117], [7.44334, 9.023867, 8.531088], [5.583545, 8.81081, 10.23283], [2.977156, 6.876061, 7.00322], [4.838815, 7.09141, 8.531161], [2.97723, 6.875109, 10.23213], [0.371797, 4.943051, 7.003079], [2.23227, 5.157284, 8.5314], [0.372301, 4.941937, 10.23217], [11.909044, 3.00872, 7.002918], [-0.371357, 3.223633, 8.530495], [11.91203, 3.009191, 10.230997], [2.604695, 10.098168, 7.002987], [4.465516, 10.313859, 8.531087], [2.605341, 10.097375, 10.231306], [-0.000102, 8.165184, 7.0], [1.860709, 8.379345, 8.530153], [-0.00182, 8.164138, 10.223895], [-2.605216, 6.231663, 7.003198], [-0.745078, 6.445992, 8.530144], [-2.606951, 6.232564, 10.232036], [-0.371832, 11.38814, 7.002918], [1.489873, 11.602596, 8.531138], [-0.368613, 11.388673, 10.229437], [-2.976372, 9.454532, 7.002823], [-1.116094, 9.669784, 8.529428], [-2.976913, 9.457165, 10.229723], [8.559825, 7.520649, 7.002984], [-3.721318, 7.736542, 8.53126], [8.561847, 7.519977, 10.231151], [-5.955582, 10.743235, 7.002312], [-4.094019, 10.958652, 8.531007], [-5.956911, 10.741769, 10.229733], [-1.457701, 5.274845, 17.580547], [-3.225301, 6.289969, 15.780763], [-1.457804, 5.273853, 13.977326], [2.077834, 5.274787, 17.580478], [0.310468, 6.289431, 15.77995], [2.078507, 5.274557, 13.976205], [10.916972, 2.209497, 17.577946], [2.077977, 3.236559, 15.779718], [10.916107, 2.208582, 13.980647], [0.309991, 2.209565, 17.578079], [-1.458805, 3.236436, 15.780546], [0.307595, 2.212163, 13.984423], [5.613582, 5.274789, 17.580702], [3.844901, 6.290294, 15.78024], [5.611473, 5.272922, 13.983131], [9.149093, 5.274874, 17.580594], [7.381382, 6.290761, 15.779989], [9.150464, 5.277353, 13.979638], [3.845652, 2.209747, 17.577951], [9.14944, 3.236368, 15.780061], [3.846138, 2.208039, 13.979933], [7.381412, 2.209614, 17.577975], [5.61345, 3.235208, 15.78026], [7.384098, 2.209494, 13.981604], [-4.993635, 11.398681, 17.580552], [0.310537, 0.166144, 15.780089], [-4.990438, 11.400282, 13.978513], [-1.457741, 11.398624, 17.58059], [3.845631, 0.166474, 15.781128], [-1.461148, 11.399301, 13.979072], [7.381472, 8.33349, 17.577906], [-1.458655, 9.36006, 15.780037], [7.379828, 8.335006, 13.979812], [-3.225714, 8.33362, 17.57795], [-4.993714, 9.360023, 15.779332], [-3.226342, 8.330193, 13.981084], [2.077824, 11.39884, 17.580511], [7.381329, 0.166187, 15.779812], [2.076747, 11.39945, 13.97722], [5.61362, 11.398868, 17.580643], [10.916723, 0.16591, 15.779805], [5.614949, 11.395291, 13.981296], [0.309923, 8.333543, 17.578156], [5.613344, 9.359435, 15.780752], [0.312129, 8.334445, 13.986256], [3.845599, 8.333484, 17.577958], [2.078428, 9.360769, 15.780472], [3.8459, 8.33423, 13.979571]]}}, "notes_on_the_results": {"warnings": ["One barrier is too near zero for this method to settle the type of alignment."]}, "run_times": ["r²SCAN+rVV10 relaxation of a free sheet in VASP, on 10×10 k-points (3 atoms): 328 s on 16 vCPUs (Intel Xeon).", "r²SCAN and HSE06 bands of a free sheet in VASP, on 18×18 k-points (3 atoms): 591 s on 16 vCPUs (AMD EPYC).", "r²SCAN bands of a free sheet with spin–orbit coupling in VASP, on 36×36 k-points (3 atoms): 524 s on 16 vCPUs (AMD EPYC).", "r²SCAN+rVV10 relaxation of a free sheet in VASP, on 5×5 k-points (12 atoms): 1,898 s on 16 vCPUs (Intel Xeon).", "r²SCAN and HSE06 bands of a free sheet in VASP, on 6×6 k-points (12 atoms): 557 s on 60 vCPUs (Intel Xeon).", "r²SCAN bands of a free sheet with spin–orbit coupling in VASP, on 6×6 k-points (12 atoms): 683 s on 60 vCPUs (Intel Xeon).", "r²SCAN+rVV10 search for the stack's spacing in VASP, on 2×2 k-points (105 atoms): 5,748 s on 60 vCPUs (AMD EPYC).", "r²SCAN+rVV10 relaxation of the stack in VASP, on 2×2 k-points (105 atoms): 3,081 s on 60 vCPUs (AMD EPYC).", "r²SCAN+rVV10 energy and dipole of the stack in VASP, on 2×2 k-points (105 atoms): 1,797 s on 60 vCPUs (Intel Xeon).", "r²SCAN+rVV10 energy and dipole of the stack's lower sheet in VASP, on 2×2 k-points (57 atoms): 537 s on 60 vCPUs (Intel Xeon).", "r²SCAN+rVV10 energy and dipole of the stack's upper sheet in VASP, on 2×2 k-points (48 atoms): 982 s on 60 vCPUs (AMD EPYC)."]}